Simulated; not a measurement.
{"formula": "Mg5Rh4Au", "space_group": "P4/mmm", "property": "Mössbauer parameters", "of": {"nucleus": "197Au"}, "method": {"name": "r²SCAN", "program": "dft", "known_error": "Those of linear gold(I) were 11 to 38% too small, and those of square-planar gold(III) up to 1.9 mm/s off, most of all where the measured one is near zero."}, "notes": ["Spin–orbit coupling is left out, which can move the gradients at and beside Au. In our tests it moved some heavy elements' by next to nothing, and Bi's in Bi₂Se₃ by over half.", "The line was fitted to shifts from −1.47 to +2.45 mm/s, so one outside that range may be further off."], "structure": {"cell": {"a": 3.143, "c": 15.406}, "sites": [["Mg", "1a", 0, 0, 0], ["Mg", "2g", 0, 0, 0.1961], ["Mg", "2g", 0, 0, 0.3891], ["Rh", "2h", 0.5, 0.5, 0.0984], ["Rh", "2h", 0.5, 0.5, 0.2963], ["Au", "1d", 0.5, 0.5, 0.5]], "relaxed_in": "r²SCAN", "starting_structure": "a calculated one from the Alexandria database"}, "values": {"sites": {"Au": {"isomer_shift_mm_per_s": null, "quadrupole_splitting_mm_per_s": -1.77, "Vzz_1e21_V_per_m2": -16.7, "asymmetry": 0, "Vzz_axis": "along c (towards a neighbouring Rh)"}}}, "ground_state": {"method": "r²SCAN", "program": "dft", "energy_above_hull_meV_per_atom": 15, "magnetic_order": "none"}, "notes_on_the_results": {"notes": ["The parameters are for atoms at rest. Velocities are for the γ ray of 77.3 keV. The splitting has the sign of eQVzz, for the ground level's tabulated quadrupole moment Q of +547 mb (Stone, IAEA, INDC(NDS)-0833, 2021).", "At Au the isomer shift comes out as +4.27 mm/s.", "By Löwdin's projections in the DFT code, Au's d orbitals hold 9.82 electrons, and dxy + dx²−y² − (dxz + dyz)/2 − dz² is +0.02, with z along the axis of Vzz. These counts move charge from anions to cations, so they compare only between sites with like neighbours, and to about 0.03 electron. A positive imbalance makes Vzz more positive, but uneven p orbitals, which aren't counted, often outweigh it.", "The isomer shift is against a source in Pt, from the density at the nucleus by a straight line that is fitted to the measured shifts of 12 sites. It misses those by nearly a fifth of their range, so the shift isn't given as a value."]}, "run_times": {"this_property": ["r²SCAN single point with electric field gradients (10 atoms, 2,592 k-points): 28 s on 4 vCPUs (AMD EPYC).", "r²SCAN single point with electric field gradients on a coarser k-mesh as a check (10 atoms, 1,176 k-points): 66 s on 4 vCPUs (Intel Xeon).", "r²SCAN single point (10 atoms, 576 k-points): 25 s on 4 vCPUs (AMD EPYC).", "Together these used 7.9 vCPU-minutes."]}}